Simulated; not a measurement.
{"formula": "MgMo2O2(PO4)2", "space_group": "P1", "property": "a calculation that gave no result", "of": {"calculation": "a fit to the energies of spin orders", "settings": {"transition": "Néel"}}, "method": {"name": "a fit to the energies of spin orders, for the crystal as relaxed in r²SCAN+U (U = 2.7 eV on Mo)", "program": "The DFT code for the ground state"}, "notes": ["The remaining notes are on the crystal's structure and ground state.", "The gap in r²SCAN+U may be too narrow, but a U on Mo or W can also open a gap in a crystal that is really a metal.", "r²SCAN+U can choose the wrong magnetic order, or give one to a crystal that really has none."], "caution": "The crystal's structure or ground state is in some doubt; see the notes after the results.", "structure": {"cell": {"a": 5.309, "b": 5.491, "c": 7.296, "alpha": 108.14, "beta": 107.54, "gamma": 96.33}, "sites": [["Mg", "1a", 0, 0, 0], ["Mo", "1a", 0.7391, 0.3769, 0.7316], ["Mo", "1a", 0.7425, 0.4091, 0.2429], ["P", "1a", 0.072, 0.0204, 0.4823], ["P", "1a", 0.419, 0.7615, 0.9899], ["O", "1a", 0.0515, 0.725, 0.3742], ["O", "1a", 0.118, 0.6612, 0.8507], ["O", "1a", 0.3581, 0.1517, 0.6306], ["O", "1a", 0.4219, 0.0565, 0.0945], ["O", "1a", 0.4834, 0.6181, 0.1412], ["O", "1a", 0.6244, 0.7365, 0.8784], ["O", "1a", 0.6802, 0.4415, 0.4735], ["O", "1a", 0.8385, 0.3016, 1.0019], ["O", "1a", 0.8817, 0.0517, 0.6061], ["O", "1a", 0.9902, 0.1339, 0.3049]], "relaxed_in": "r²SCAN+U (U = 2.7 eV on Mo)", "starting_structure": "a calculated one from the Materials Project"}, "ground_state": {"method": "r²SCAN+U", "program": "dft", "energy_above_hull_meV_per_atom": 38, "magnetic_order": "antiferromagnetic"}, "notes_on_the_results": {"notes": ["The calculation in r²SCAN+U (U = 2.7 eV on Mo) gave no ordering temperature. The couplings were to be fitted to the energies of collinear orders. 18 runs were made, in cells of up to 30 atoms, of which 6 are left out, for moments that changed their sizes or directions. The k-meshes have 30 to 60 points. That leaves too few to fix the couplings, so there are no values. Spins that turn over or change size with their order don't follow a Heisenberg model.", "The remaining notes are on the crystal's structure and ground state.", "Started from a learned potential's guess instead, DFT relaxes the crystal into another form, with space group P1 and 12.37 Å³ per atom, which is 6 meV per atom lower, and which the energy above the hull doesn't count."]}, "run_times": {"this_calculation": ["r²SCAN+U single point, 18 runs (spin-polarised): from 13 s (15 atoms, 60 k-points) to 37 s (30 atoms, 32 k-points) on 16 vCPUs (AMD EPYC), summing to 6.7 min."]}}